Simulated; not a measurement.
{"formula": "FePS", "space_group": "Pmn2_1", "property": "relaxed structure and formation energy", "method": {"name": "r²SCAN", "program": "dft", "known_error": "On magnetic metals in our tests, it missed measured formation enthalpies by 0.08 eV per atom and volumes by 2% on average. Its competing phases and elements may have used any of our builds. Put on one zero, their energies agreed within 0.13 meV per atom in nine of ten, but about one magnetic run in fifty ended in another state."}, "notes": ["A learned potential took the relaxation's first steps, and DFT finished it. No distortion of lower symmetry was looked for, except any that an order of spins or orbitals brings, so the crystal may be unstable against one.", "The hull is built from a list of measured and predicted phases of these elements, in the same method. Most of those were relaxed by a learned potential and then loosely by DFT, which in a few left the potential's cell as it was.", "In our tests the cohesive energies of 22 transition metals missed by 0.4 eV per atom on average, and a compound carries its elements' errors in proportion.", "The states at the Fermi level are averaged over about 0.1 eV.", "r²SCAN can give a metal moments that are too large, or that the real one lacks, and can choose the wrong order."], "structure": {"cell": {"a": 3.138, "b": 5.537, "c": 4.639}, "sites": [["Fe", "2a", 0, 0.2495, 0], ["P", "2a", 0, 0.6191, 0.1867], ["S", "2a", 0, 0.8722, 0.8239]], "relaxed_in": "r²SCAN", "before_relaxation": {"source": "a calculated one from the Open Quantum Materials Database", "space_group": "Pmn2_1", "cell": {"a": 3.092, "b": 5.531, "c": 4.686}, "sites": [["Fe", "2a", 0, 0.2484, 0], ["P", "2a", 0, 0.6166, 0.1863], ["S", "2a", 0, 0.8743, 0.8254]]}}, "values": {"formation_energy_eV_per_atom": -0.478, "energy_above_hull_meV_per_atom": 20, "cohesive_energy_eV_per_atom": 4.15, "band_gap_eV": 0.0, "states_at_fermi_level_per_eV_per_atom": 0.12, "unenhanced_sommerfeld_coefficient_mJ_per_K2_per_mol_of_atoms": 0.29, "density_g_per_cm3": 4.9, "volume_Å3_per_atom": 13.43, "magnetic_order": "antiferromagnetic", "kind_of_order_is_decided_in_this_method": true, "net_moment_μB_per_formula_unit": 0.0, "dimensions_of_bonding": 3, "is_polar": true, "nearest_neighbours_Å": {"P–S": 2.19, "Fe–P": 2.22}, "neighbours": {"Fe": "3 P (1 at 2.22 and 2 at 2.26 Å) and 3 S (1 at 2.24 and 2 at 2.27 Å) [FeP₃S₃ octahedron, angles 87 to 94°]", "P": "1 S at 2.19 Å and 3 Fe (1 at 2.22 and 2 at 2.26 Å)", "S": "1 P at 2.19 Å and 3 Fe (1 at 2.24 and 2 at 2.27 Å)"}, "shortest_distances_of_other_pairs_Å": {"Fe–Fe": 3.14}, "lowest_mixture_of_other_formulas": [{"formula": "FeP2", "space_group": "Pnnm", "share_of_atoms": 0.5, "formation_energy_eV_per_atom": -0.433, "structure_is_from": "the Materials Project"}, {"formula": "FeS2", "space_group": "Pnnm", "share_of_atoms": 0.5, "formation_energy_eV_per_atom": -0.518, "structure_is_from": "the Materials Project"}], "energy_above_that_mixture_meV_per_atom": -2}, "measured": ["Measured on FePS (arsenopyrite type, P21/c): band gap 0.25 eV (ceramic, thermal gap, from resistivity above 500 K, resistivity vs temperature).", "Measured on FePS (arsenopyrite type, P21/c): band gap 0.25 eV (ceramic, thermal gap, from data above 500 K, resistivity versus temperature).", "Measured on FePS (arsenopyrite type, P21/c): density 4.84 g/cm³ (298 K, X-ray density)."], "notes_on_the_results": {"notes": ["Through its 3 S, Fe shares corners with 6 Fe (Fe–S–Fe 87 to 121°). That count leaves out P.", "The formation energy is relative to ferromagnetic bcc Fe, black P (measured enthalpies usually start from red P or else from white P, which lies higher) and orthorhombic S₈.", "The crystal lies 20 meV per atom above another structure of this formula, one from our own calculations in space group P2_1/c. That structure has a formation energy of −0.498 eV per atom and 13.2 Å³ per atom, and is listed with 12 atoms in its primitive cell. On its own mesh of k-points, that structure's gap is 1.1 eV in r²SCAN.", "The FeS₂ in the mixture lies 11 meV per atom below its usual form, which is in space group Pa-3 (COD 7700358).", "Another structure of this formula, one from the Materials Project in space group P2_1/c, lies 17 meV per atom above the crystal.", "It has no gap, as the valence and conduction bands overlap, by at least 0.51 eV."]}, "run_times": {"relaxation_and_ground_state": ["The learned potential PET-OMat, first guess at the structure, which DFT may not use (6 atoms): 9 s on 4 vCPUs (AMD EPYC).", "r²SCAN single point, 15 runs (6 atoms): from 7 s (120 k-points, spin-polarised) to 36 s (1,120 k-points, spin-polarised) on 4 vCPUs (AMD EPYC), summing to 4.8 min.", "r²SCAN single point, 16 runs (spin-polarised): from 7 s (12 atoms, 280 k-points, light settings) to 27 s (12 atoms, 576 k-points) on 16 vCPUs (AMD EPYC), summing to 3.3 min.", "r²SCAN relaxation, 3 runs (spin-polarised): from 13 s (6 atoms, 480 k-points, 7 steps) to 28 s (6 atoms, 1,152 k-points, 5 steps) on 16 vCPUs (AMD EPYC), summing to 65 s.", "r²SCAN single point with band energies, 3 runs (12 atoms, 576 k-points, spin-polarised): from 15 s (bands at 14 k-points) to 50 s (bands at 799 k-points) on 16 vCPUs (AMD EPYC), summing to 97 s.", "Together these used 1.9 vCPU-hours."]}}